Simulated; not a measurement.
{"series": "A free film of tetragonal (P4₂/nmc) Hf0.5Zr0.5O2 with (112) faces, 8 layers of cations thick, at its crystal's own lattice, with n × (HCl taken up) on each face of the cell", "what_changes": "the number n", "about": "These values are gathered from the members' own records, and the series may have further members that aren't given here. A pair of members is compared in the methods that have both. The methods disagree on it if two put it in opposite orders, each by more than any stated margin, and it's otherwise too close to tell if one is within that margin. Signs are counted likewise. A percentage is null where the mean size is within the margin. Agreement between methods doesn't show that they're right.", "quantities": [{"quantity": "the mean surface energy of its two faces, against free HCl at 0 K, in J/m²", "methods_and_checks": ["Single points, in VASP unless another code is named, on r²SCAN+rVV10 structures that the learned potential PET-MAD searched, at 0 K with static nuclei. One-shot HSE06 is HSE06's energy and levels on r²SCAN+rVV10's orbitals, without self-consistency. It hasn't been checked against measurements. A search with twice the effort, from another seed, found a lower form, by over 0.02 J/m², in 3 of 34 films with an ending or moved ions that keep their phase. The largest gain was 0.09 J/m², or 8% of their mean surface energy. The records give the forms so found, but a film with no such start may have missed as much."], "members": [{"member": "n = 1", "note": "A film that we count as having left this phase is 0.24 J/m² lower in r²SCAN+rVV10. Any faces with which it leaves its phase are passed over, so its faces needn't be those that it has at other thicknesses.", "r²SCAN+rVV10": 0.793, "r²SCAN": 0.59, "PBEsol": 0.553, "LDA": 0.702, "one-shot HSE06": 0.477}, {"member": "n = 3", "note": "A film that we count as having left this phase is 0.20 J/m² lower in r²SCAN+rVV10. Any faces with which it leaves its phase are passed over, so its faces needn't be those that it has at other thicknesses.", "r²SCAN+rVV10": -0.318, "r²SCAN": -0.301, "PBEsol": -0.372, "LDA": -0.638, "one-shot HSE06": -0.225}], "agreement": {"margin": 0.02, "all methods": {"on_each_member's_sign": {"agree": 2, "disagree": 0}, "on_each_pair's_order": {"agree": 1, "disagree": 0}}, "r²SCAN against r²SCAN+rVV10": {"on_each_member's_sign": {"agree": 2, "disagree": 0}, "on_each_pair's_order": {"agree": 1, "disagree": 0}, "mean_difference": -0.093, "mean_absolute_difference_as_percent_of_the_mean_size": 19.8, "mean_absolute_difference_in_changes_between_members_as_percent_of_their_mean_size": 19.8}, "PBEsol against r²SCAN+rVV10": {"on_each_member's_sign": {"agree": 2, "disagree": 0}, "on_each_pair's_order": {"agree": 1, "disagree": 0}, "mean_difference": -0.147, "mean_absolute_difference_as_percent_of_the_mean_size": 26.5, "mean_absolute_difference_in_changes_between_members_as_percent_of_their_mean_size": 16.7}, "LDA against r²SCAN+rVV10": {"on_each_member's_sign": {"agree": 2, "disagree": 0}, "on_each_pair's_order": {"agree": 1, "disagree": 0}, "mean_difference": -0.206, "mean_absolute_difference_as_percent_of_the_mean_size": 37.0, "mean_absolute_difference_in_changes_between_members_as_percent_of_their_mean_size": 20.6}, "one-shot HSE06 against r²SCAN+rVV10": {"on_each_member's_sign": {"agree": 2, "disagree": 0}, "on_each_pair's_order": {"agree": 1, "disagree": 0}, "mean_difference": -0.112, "mean_absolute_difference_as_percent_of_the_mean_size": 36.8, "mean_absolute_difference_in_changes_between_members_as_percent_of_their_mean_size": 36.8}}}, {"quantity": "the film's energy over the compound's usual crystal, against free HCl at 0 K, in meV per cation", "methods_and_checks": ["Single points, in VASP unless another code is named, on r²SCAN+rVV10 structures that the learned potential PET-MAD searched, at 0 K with static nuclei. One-shot HSE06 is HSE06's energy and levels on r²SCAN+rVV10's orbitals, without self-consistency. It hasn't been checked against measurements. A search with twice the effort, from another seed, found a lower form, by over 0.02 J/m², in 3 of 34 films with an ending or moved ions that keep their phase. The largest gain was 0.09 J/m², or 8% of their mean surface energy. The records give the forms so found, but a film with no such start may have missed as much."], "members": [{"member": "n = 1", "note": "A film that we count as having left this phase is 0.24 J/m² lower in r²SCAN+rVV10. Any faces with which it leaves its phase are passed over, so its faces needn't be those that it has at other thicknesses.", "r²SCAN+rVV10": 321.8, "r²SCAN": 283.0, "PBEsol": 265.0, "LDA": 285.4, "one-shot HSE06": 262.4}, {"member": "n = 3", "note": "A film that we count as having left this phase is 0.20 J/m² lower in r²SCAN+rVV10. Any faces with which it leaves its phase are passed over, so its faces needn't be those that it has at other thicknesses.", "r²SCAN+rVV10": 3.9, "r²SCAN": 28.1, "PBEsol": 0.3, "LDA": -97.9, "one-shot HSE06": 61.6}], "agreement": {"margin": 3.0, "all methods": {"on_each_member's_sign": {"agree": 1, "disagree": 1}, "on_each_pair's_order": {"agree": 1, "disagree": 0}}, "r²SCAN against r²SCAN+rVV10": {"on_each_member's_sign": {"agree": 2, "disagree": 0}, "on_each_pair's_order": {"agree": 1, "disagree": 0}, "mean_difference": -7.3, "mean_absolute_difference_as_percent_of_the_mean_size": 19.3, "mean_absolute_difference_in_changes_between_members_as_percent_of_their_mean_size": 19.8}, "PBEsol against r²SCAN+rVV10": {"on_each_member's_sign": {"agree": 1, "disagree": 0, "too_close_to_tell": 1}, "on_each_pair's_order": {"agree": 1, "disagree": 0}, "mean_difference": -30.2, "mean_absolute_difference_as_percent_of_the_mean_size": 18.5, "mean_absolute_difference_in_changes_between_members_as_percent_of_their_mean_size": 16.7}, "LDA against r²SCAN+rVV10": {"on_each_member's_sign": {"agree": 1, "disagree": 1}, "on_each_pair's_order": {"agree": 1, "disagree": 0}, "mean_difference": -69.1, "mean_absolute_difference_as_percent_of_the_mean_size": 42.4, "mean_absolute_difference_in_changes_between_members_as_percent_of_their_mean_size": 20.6}, "one-shot HSE06 against r²SCAN+rVV10": {"on_each_member's_sign": {"agree": 2, "disagree": 0}, "on_each_pair's_order": {"agree": 1, "disagree": 0}, "mean_difference": -0.85, "mean_absolute_difference_as_percent_of_the_mean_size": 36.0, "mean_absolute_difference_in_changes_between_members_as_percent_of_their_mean_size": 36.8}}}, {"quantity": "the film's gap, in eV", "methods_and_checks": ["Single points, in VASP unless another code is named, on r²SCAN+rVV10 structures that the learned potential PET-MAD searched, at 0 K with static nuclei. One-shot HSE06 is HSE06's energy and levels on r²SCAN+rVV10's orbitals, without self-consistency. The crystals' ionisation energies in HSE06, one-shot or self-consistent, against 9 from photoemission on oxides and GaN: 7% off on average (our mark is 10%), and 3 are too large in size; the changes between them are 71% off (mark 50%), and 24 of 27 go the right way. This missed our marks. A search with twice the effort, from another seed, found a lower form, by over 0.02 J/m², in 3 of 34 films with an ending or moved ions that keep their phase. The largest gain was 0.09 J/m², or 8% of their mean surface energy. The records give the forms so found, but a film with no such start may have missed as much. With hydrogen on the faces, the levels depend on which of several nearly tied arrangements is lowest. In 33 of our first 94 watered films with several forms, those within 0.1 eV of each other differed by over 0.5 eV in the vacuum's step, and by up to 1.9 eV, or 30% of an ionisation energy. One-shot gaps are wider than self-consistent ones by 10% in TiO2, 32% in CeO2, and within 5% of them in our other compounds that had both."], "members": [{"member": "n = 1", "note": "A film that we count as having left this phase is 0.24 J/m² lower in r²SCAN+rVV10. Any faces with which it leaves its phase are passed over, so its faces needn't be those that it has at other thicknesses.", "r²SCAN+rVV10": 4.42, "one-shot HSE06": 5.67}, {"member": "n = 3", "note": "A film that we count as having left this phase is 0.20 J/m² lower in r²SCAN+rVV10. Any faces with which it leaves its phase are passed over, so its faces needn't be those that it has at other thicknesses.", "r²SCAN+rVV10": 3.73, "one-shot HSE06": 4.87}], "agreement": {"margin": 0.05, "one-shot HSE06 against r²SCAN+rVV10": {"on_each_member's_sign": {"agree": 2, "disagree": 0}, "on_each_pair's_order": {"agree": 1, "disagree": 0}, "mean_difference": 1.2, "mean_absolute_difference_as_percent_of_the_mean_size": 29.3, "mean_absolute_difference_in_changes_between_members_as_percent_of_their_mean_size": 15.9}}}, {"quantity": "the crystal's ionisation energy through the film's faces, as their mean, in eV", "methods_and_checks": ["Single points, in VASP unless another code is named, on r²SCAN+rVV10 structures that the learned potential PET-MAD searched, at 0 K with static nuclei. One-shot HSE06 is HSE06's energy and levels on r²SCAN+rVV10's orbitals, without self-consistency. The crystals' ionisation energies in HSE06, one-shot or self-consistent, against 9 from photoemission on oxides and GaN: 7% off on average (our mark is 10%), and 3 are too large in size; the changes between them are 71% off (mark 50%), and 24 of 27 go the right way. This missed our marks. A search with twice the effort, from another seed, found a lower form, by over 0.02 J/m², in 3 of 34 films with an ending or moved ions that keep their phase. The largest gain was 0.09 J/m², or 8% of their mean surface energy. The records give the forms so found, but a film with no such start may have missed as much. With hydrogen on the faces, the levels depend on which of several nearly tied arrangements is lowest. In 33 of our first 94 watered films with several forms, those within 0.1 eV of each other differed by over 0.5 eV in the vacuum's step, and by up to 1.9 eV, or 30% of an ionisation energy. One-shot gaps are wider than self-consistent ones by 10% in TiO2, 32% in CeO2, and within 5% of them in our other compounds that had both."], "members": [{"member": "n = 1", "note": "A film that we count as having left this phase is 0.24 J/m² lower in r²SCAN+rVV10. Any faces with which it leaves its phase are passed over, so its faces needn't be those that it has at other thicknesses.", "r²SCAN+rVV10": 8.89, "one-shot HSE06": 9.59}, {"member": "n = 3", "note": "A film that we count as having left this phase is 0.20 J/m² lower in r²SCAN+rVV10. Any faces with which it leaves its phase are passed over, so its faces needn't be those that it has at other thicknesses.", "r²SCAN+rVV10": 8.95, "one-shot HSE06": 9.66}], "agreement": {"margin": 0.05, "one-shot HSE06 against r²SCAN+rVV10": {"on_each_member's_sign": {"agree": 2, "disagree": 0}, "on_each_pair's_order": {"agree": 1, "disagree": 0}, "mean_difference": 0.705, "mean_absolute_difference_as_percent_of_the_mean_size": 7.9, "mean_absolute_difference_in_changes_between_members_as_percent_of_their_mean_size": 16.7}}}, {"quantity": "the mean surface stress, in N/m", "methods_and_checks": ["Single points, in VASP unless another code is named, on r²SCAN+rVV10 structures that the learned potential PET-MAD searched, at 0 K with static nuclei. One-shot HSE06 is HSE06's energy and levels on r²SCAN+rVV10's orbitals, without self-consistency. It hasn't been checked against measurements. A search with twice the effort, from another seed, found a lower form, by over 0.02 J/m², in 3 of 34 films with an ending or moved ions that keep their phase. The largest gain was 0.09 J/m², or 8% of their mean surface energy. The records give the forms so found, but a film with no such start may have missed as much."], "members": [{"member": "n = 1", "note": "A film that we count as having left this phase is 0.24 J/m² lower in r²SCAN+rVV10. Any faces with which it leaves its phase are passed over, so its faces needn't be those that it has at other thicknesses.", "r²SCAN+rVV10": 0.3}, {"member": "n = 3", "note": "A film that we count as having left this phase is 0.20 J/m² lower in r²SCAN+rVV10. Any faces with which it leaves its phase are passed over, so its faces needn't be those that it has at other thicknesses.", "r²SCAN+rVV10": -1.47}]}]}